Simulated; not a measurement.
{"formula": "Ba2Mg12Si7", "space_group": "P-3", "property": "orbital make-up of the electronic states", "method": {"name": "r²SCAN, with Löwdin's projections of the states", "program": "our DFT code", "known_error": "In our tests on 61 crystals, our DFT code and VASP agreed within 0.05 eV on a centre and 1 point on a share nine times in ten, but another choice of orbitals often changes a share by 10 to 60% of itself, and typically moves a centre by 0.1 eV, or by 0.3 for an early metal's d and 0.7 for a metal's p."}, "notes": ["Our DFT code projects the states on free atoms' orbitals, made orthogonal by Löwdin's method, and our own script averages over energy, so counts and shares are approximate.", "A shell's centre is the mean energy of the middle 80% of its filled states, over all its element's atoms, and its marks are the means around their 10% and 90% points. Its count includes its share of the bonds, so a formally empty shell has one too.", "Energies are from the valence-band top, and states are counted down to −17 eV. A shell may have gaps between its marks, so its centre is a mean and needn't be a level. Weight in a distant band can pull a mark far out, and the centre too.", "The shares of the highest filled and the lowest empty state are means over any states that are degenerate with them. Those within 0.3 eV can differ, since a flatter band nearby can outweigh that state.", "The empty d shell of Ba is projected on for the shares, and not for the counts.", "The d shell of Ba is wide enough to take in part of the neighbours' states, so its weight in the filled states can be too high.", "These states are calculated without spin–orbit coupling, which would split Ba 5p."], "caution": "Some of these results are doubtful; see the notes after them.", "structure": {"cell": {"a": 11.033, "c": 4.412}, "sites": [["Ba", "2d", "1/3", "2/3", 0.2426], ["Mg", "6g", 0.0509, 0.4291, 0.7481], ["Mg", "6g", 0.1111, 0.2542, 0.2402], ["Si", "1a", 0, 0, 0], ["Si", "6g", 0.1123, 0.7038, 0.7446]], "relaxed_in": "r²SCAN", "starting_structure": "a calculated one from the Alexandria database"}, "values": {"filled_shells": {"Ba 5p": {"electrons_per_atom": 6.0, "centre_eV": -13.94, "lower_mark_eV": -14.0, "upper_mark_eV": -13.5}, "Si 3p": {"electrons_per_atom": 4.5, "centre_eV": -2.26, "lower_mark_eV": -4.3, "upper_mark_eV": -0.7}}, "shares_within_0.3_eV_of_the_valence_band_top_percent": {"Si 3p": 79, "Ba 5d": 5, "the rest": 16}, "shares_within_0.3_eV_of_the_conduction_band_bottom_percent": {"Ba 5d": 19, "Si 3p": 10, "the rest": 71}, "shares_of_the_highest_filled_state_percent": {"Si 3p": 95, "the rest": 5}, "shares_of_the_lowest_empty_state_percent": {"Ba 5d": 16, "Si 3p": 6, "the rest": 79}}, "ground_state": {"method": "r²SCAN", "program": "our DFT code", "energy_above_hull_meV_per_atom": 15, "magnetic_order": "none"}, "notes_on_the_results": {"notes": ["The highest energy at which Ba 5p holds most of the states is −13.69 eV, and the next band begins 4.20 eV above that.", "The rest of the states lies in shells that aren't named, such as most elements' outer s, or in no orbital, as between the atoms. At the conduction-band bottom it is so large that the named shells are a poor description. Most metals' empty p shells aren't projected on, so their neighbours' counts and shares take in part of that weight.", "The remaining notes are on the crystal's structure and ground state.", "Another structure of this formula, one built by analogy with a form of Ba₂Mg₁₂Pt₇, in space group P-6, lies 10 meV per atom below the crystal.", "In r²SCAN, a gap as narrow as this crystal's is often half the real one, or less."]}, "run_times": {"this_property": ["Our DFT code, r²SCAN single point with density of states, 2 runs (21 atoms, 63 k-points, 468-point k-mesh for the density of states): 31 to 32 s each on 16 vCPUs (AMD EPYC).", "Of these, the runs added for the analysis of the shells (methods run: r²SCAN) used 8.3 vCPU-minutes.", "Of these, the runs added for the analysis of the band edges (methods run: r²SCAN) used 8.5 vCPU-minutes.", "A calculation may also rest on runs that weren't added for it."]}}